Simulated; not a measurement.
{"formula": "SrGa2O4", "space_group": "Ama2", "property": "infrared spectrum", "method": {"name": "r²SCAN, from the harmonic vibrations at Γ and the Born charges", "program": "dft", "known_error": "In our tests of r²SCAN on 200 measured infrared and Raman lines of 41 crystals, half of the frequencies were within 1.6% and nine in ten within 7%, soft ones worst, but no intensity was compared with a measurement."}, "notes": ["By symmetry, the optical modes are 9A2, seen in Raman spectra alone; and 10A1 + 9B1 + 11B2, seen in both Raman and infrared spectra.", "Only a few kinds of bond are examined in naming a mode's motion, so it may also stretch others.", "The lines are at their harmonic, transverse frequencies, and a negative one is imaginary. Stability away from Γ wasn't calculated. Intensities are areas, averaged over directions and for a mole of the formula as it's written. A relative one has the largest as 100, and is null where symmetry forbids the line. Brackets give the direction of the field that is absorbed. Only the main shares of the kinetic energy are given.", "The remaining notes are on the crystal's structure and ground state.", "The gap in r²SCAN is typically 20 to 30% too narrow, by our tests."], "caution": "Some of these results are doubtful; see the notes after them.", "values": {"infrared_active_lines": 30, "strongest_line_cm-1": null, "as_calculated_for_the_unstable_structure": {"strongest_line_cm-1": 678, "its_intensity_km_per_mol": 448, "total_intensity_km_per_mol": 3760, "highest_polar_longitudinal_frequency_cm-1": 793, "lines": [{"frequency_cm-1": -49, "symmetry": "B1 (∥ a)", "relative_intensity": 9, "raman_active": true, "kinetic_energy": "O 58%, Ga 31%"}, {"frequency_cm-1": 72, "symmetry": "B2 (∥ b)", "relative_intensity": 0, "raman_active": true, "kinetic_energy": "O 92%"}, {"frequency_cm-1": 104, "symmetry": "A2", "relative_intensity": null, "raman_active": true, "kinetic_energy": "Ga 74%, O 26%"}, {"frequency_cm-1": 107, "symmetry": "B2 (∥ b)", "relative_intensity": 0, "raman_active": true, "kinetic_energy": "Sr 84%"}, {"frequency_cm-1": 118, "symmetry": "A1 (∥ c)", "relative_intensity": 5, "raman_active": true, "kinetic_energy": "Sr 82%"}, {"frequency_cm-1": 127, "symmetry": "A2", "relative_intensity": null, "raman_active": true, "kinetic_energy": "Sr 64%, Ga 19%, O 17%"}, {"frequency_cm-1": 136, "symmetry": "A1 (∥ c)", "relative_intensity": 9, "raman_active": true, "kinetic_energy": "Sr 75%"}, {"frequency_cm-1": 136, "symmetry": "B1 (∥ a)", "relative_intensity": 19, "raman_active": true, "kinetic_energy": "Sr 57%, Ga 27%, O 15%"}, {"frequency_cm-1": 142, "symmetry": "B2 (∥ b)", "relative_intensity": 20, "raman_active": true, "kinetic_energy": "Sr 50%, Ga 27%, O 22%"}, {"frequency_cm-1": 173, "symmetry": "A2", "relative_intensity": null, "raman_active": true, "kinetic_energy": "Ga 69%, O 17%"}, {"frequency_cm-1": 179, "symmetry": "B2 (∥ b)", "relative_intensity": 4, "raman_active": true, "kinetic_energy": "Ga 47%, O 28%, Sr 24%"}, {"frequency_cm-1": 185, "symmetry": "A1 (∥ c)", "relative_intensity": 2, "raman_active": true, "kinetic_energy": "O 59%, Ga 31%"}, {"frequency_cm-1": 205, "symmetry": "B1 (∥ a)", "relative_intensity": 0, "raman_active": true, "kinetic_energy": "O 53%, Ga 47%"}, {"frequency_cm-1": 225, "symmetry": "A2", "relative_intensity": null, "raman_active": true, "kinetic_energy": "O 75%, Sr 22%"}, {"frequency_cm-1": 227, "symmetry": "A1 (∥ c)", "relative_intensity": 14, "raman_active": true, "kinetic_energy": "Ga 51%, O 48%"}, {"frequency_cm-1": 251, "symmetry": "A2", "relative_intensity": null, "raman_active": true, "kinetic_energy": "Ga 80%, O 20%"}, {"frequency_cm-1": 256, "symmetry": "B2 (∥ b)", "relative_intensity": 1, "raman_active": true, "kinetic_energy": "Ga 70%, O 26%"}, {"frequency_cm-1": 265, "symmetry": "B1 (∥ a)", "relative_intensity": 77, "raman_active": true, "kinetic_energy": "O 76%, Ga 23%"}, {"frequency_cm-1": 269, "symmetry": "A1 (∥ c)", "relative_intensity": 0, "raman_active": true, "kinetic_energy": "O 56%, Ga 43%"}, {"frequency_cm-1": 276, "symmetry": "B1 (∥ a)", "relative_intensity": 4, "raman_active": true, "kinetic_energy": "Ga 82%, O 17%"}, {"frequency_cm-1": 286, "symmetry": "A1 (∥ c)", "relative_intensity": 0, "raman_active": true, "kinetic_energy": "O 70%, Ga 30%"}, {"frequency_cm-1": 298, "symmetry": "B2 (∥ b)", "relative_intensity": 69, "raman_active": true, "kinetic_energy": "O 79%, Ga 21%"}, {"frequency_cm-1": 336, "symmetry": "B2 (∥ b)", "relative_intensity": 4, "raman_active": true, "kinetic_energy": "O 92%"}, {"frequency_cm-1": 413, "symmetry": "A1 (∥ c)", "relative_intensity": 34, "raman_active": true, "kinetic_energy": "O 73%, Ga 27%"}, {"frequency_cm-1": 438, "symmetry": "B2 (∥ b)", "relative_intensity": 15, "raman_active": true, "kinetic_energy": "O 60%, Ga 40%"}, {"frequency_cm-1": 445, "symmetry": "A2", "relative_intensity": null, "raman_active": true, "kinetic_energy": "O 80%, Ga 20%"}, {"frequency_cm-1": 453, "symmetry": "A1 (∥ c)", "relative_intensity": 51, "raman_active": true, "kinetic_energy": "O 74%, Ga 26%", "motion": "stretches Ga–O"}, {"frequency_cm-1": 512, "symmetry": "A2", "relative_intensity": null, "raman_active": true, "kinetic_energy": "O 85%, Ga 15%", "motion": "stretches Ga–O"}, {"frequency_cm-1": 531, "symmetry": "A1 (∥ c)", "relative_intensity": 63, "raman_active": true, "kinetic_energy": "O 90%", "motion": "stretches Ga–O"}, {"frequency_cm-1": 537, "symmetry": "B1 (∥ a)", "relative_intensity": 59, "raman_active": true, "kinetic_energy": "O 78%, Ga 22%", "motion": "stretches Ga–O"}, {"frequency_cm-1": 572, "symmetry": "B2 (∥ b)", "relative_intensity": 75, "raman_active": true, "kinetic_energy": "O 80%, Ga 20%", "motion": "stretches Ga–O"}, {"frequency_cm-1": 663, "symmetry": "B1 (∥ a)", "relative_intensity": 62, "raman_active": true, "kinetic_energy": "O 93%", "motion": "stretches Ga–O"}, {"frequency_cm-1": 669, "symmetry": "A2", "relative_intensity": null, "raman_active": true, "kinetic_energy": "O 88%", "motion": "stretches Ga–O"}, {"frequency_cm-1": 678, "symmetry": "A1 (∥ c)", "relative_intensity": 100, "raman_active": true, "kinetic_energy": "O 89%", "motion": "stretches Ga–O"}, {"frequency_cm-1": 683, "symmetry": "B2 (∥ b)", "relative_intensity": 68, "raman_active": true, "kinetic_energy": "O 92%", "motion": "stretches Ga–O"}, {"frequency_cm-1": 696, "symmetry": "B1 (∥ a)", "relative_intensity": 41, "raman_active": true, "kinetic_energy": "O 90%", "motion": "stretches Ga–O"}, {"frequency_cm-1": 752, "symmetry": "B2 (∥ b)", "relative_intensity": 22, "raman_active": true, "kinetic_energy": "O 95%", "motion": "stretches Ga–O"}, {"frequency_cm-1": 778, "symmetry": "B1 (∥ a)", "relative_intensity": 9, "raman_active": true, "kinetic_energy": "O 98%", "motion": "stretches Ga–O"}, {"frequency_cm-1": 787, "symmetry": "A2", "relative_intensity": null, "raman_active": true, "kinetic_energy": "O 92%", "motion": "stretches Ga–O"}]}}, "structure": {"cell": {"a": 8.59, "b": 8.982, "c": 5.317}, "sites": [["Sr", "4b", 0.25, 0.0053, 0], ["Ga", "8c", 0.0524, 0.1767, 0.4589], ["O", "4a", 0, 0, 0.3057], ["O", "4b", 0.25, 0.2195, 0.343], ["O", "8c", 0.0544, 0.1711, 0.8029]], "relaxed_in": "r²SCAN", "starting_structure": "a calculated one from the Open Quantum Materials Database"}, "ground_state": {"method": "r²SCAN", "program": "dft", "energy_above_hull_meV_per_atom": 28, "magnetic_order": "none"}, "notes_on_the_results": {"notes": ["No line or strength counts as a value, since the structure is unstable.", "The Born charges, as means over directions and each element's atoms, are 2.48 for Sr, 2.65 for Ga and −1.95 for O. A line's dipole needn't follow from the mean Born charges, since their principal values run from −2.72 to −1.34 for O.", "An imaginary frequency means that in r²SCAN the crystal would distort along that vibration. Moving the atoms along the vibration at 49i cm⁻¹ would lower the space group to Cc.", "The remaining notes are on the crystal's structure and ground state.", "The crystal lies 28 meV per atom above another structure of this formula, one from the Materials Project in space group P2_1/c."]}, "run_times": {"this_property": ["r²SCAN DFPT Γ-point phonons, permittivity and Born charges with their ground state (14 atoms, 48 k-points, further k-points of its own for the field's response): 27 s on 16 vCPUs (AMD EPYC)."]}}